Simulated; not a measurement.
{"material": "amorphous Zn₀.₈Ta₀.₂O₁.₃ on Si", "family": "amorphous insulators on silicon, germanium and other cubic channels", "design": {"channel": "Si", "host": "Zn", "guest": "Ta", "share": 0.2, "nitrogen": 0}, "what": "one periodic stack of amorphous Zn₀.₈Ta₀.₂O₁.₃ and Si(001), with two interfaces", "formula": "Ta12Zn48O94Si88", "method": "A stack is periodic, with two abrupt interfaces on Si(001), and has no native oxide, interlayer, hydrogen or fixed charge. The insulator has just enough extra anions to take the electrons of the faces' cut bonds. The insulator was melted and quenched between the faces by the learned potential PET-MAD, with every mass set to 25 u, under restraints that keep the channel whole, its back bonds free of anions, the anions apart and the film unpolarised. Then r²SCAN relaxed it for up to about eight steps at one k-point, with the channel's inner planes held, and lined up the two sides by the potentials at their atoms. The insulator's edges are medians over 6 cells of the glass alone, which PET-MAD quenched and r²SCAN relaxed. They are from PBE0 with 1/ε∞ of exact exchange, in one snapshot of PET-MAD's zero-point and 300 K vibrations. The channel's edges are HSE06's at r²SCAN's lattice, with the valence edge raised as spin–orbit coupling raises r²SCAN's. The code is our DFT code, but for the channel's lattice and spin–orbit shift and the glass's ε∞, which are VASP's.", "check_against_measurements": {"summary": "This method failed its check, against internal photoemission from one group on 12 channels and photoemission from seven groups on silicon. Between channels, a change in the insulator's conduction edge over the channel's valence edge was 0.68 eV off (root mean square), where 0.5 was allowed and predicting no change gives 0.70. A change of insulator was 0.69 eV off for electrons, against 0.64, and 0.87 for holes, against 0.92. Without silica, both were about twice as far off as predicting no change. Against internal photoemission, the conduction edges of insulators other than silica lay 0.5 eV too low on silicon, on average, and 0.5 eV too high on germanium. Barriers for holes were 0.7 eV too high on average, and Al₂O₃'s and HfO₂'s on silicon 0.9 to 2.3 eV too high. Nine of the alloy channels weren't compared, SiGe among them. The channel's gap, which the barrier for electrons subtracts, is unchecked, as are the density, the permittivity and the bonds.", "properties": {}}, "caveats": ["The potential feels no long-range field, and it sets where the ions near the interface end up, and so the interface's dipole. Melting eight pairs again in r²SCAN moved their mean barriers by up to 0.7 eV, and the standard errors leave that out.", "A stack has a gap if r²SCAN gives it over 0.3 eV at its one k-point. The others are averaged in, and the mean is unsound if they are the majority.", "By our own rule, a cell is partly crystallised if its cations' strongest Bragg peak is over half a perfect crystal's. Glassy ones have 0.15 to 0.4 of it, and some lie between.", "The hybrid's gaps of these glasses can miss those of real films by about 2 eV either way. Silica's is 9.9 eV against a measured 8.9 (Afanas'ev and Stesmans, 2000)."], "this_stack": {"electron_barrier_ev": -0.129, "hole_barrier_ev": 3.278, "r2scan_gap_at_one_k_point_ev": 0.487}, "mean_of_all_stacks": {"electron_barrier_ev": 0.044, "hole_barrier_ev": 3.104, "percent_with_a_gap": 80.0}, "partly_crystallised": false, "strongest_bragg_peak_of_the_cations": 0.262, "mean_atom_of_the_channel_faces": {"bonds_to_insulator_anions": 2.0, "bonds_to_insulator_cations": 0.0, "bonds_along_the_face": 0.0, "share_with_under_four_bonds": 0.0}, "largest_force_left_ev_angstrom": 0.106, "quench_ps": 16.2, "structure_from_learned_potential": {"lattice_angstrom": [[10.88, 0.0, 0.0], [0.0, 10.88, 0.0], [0.0, 0.0, 33.021]], "sites_fractional": [["Si", 0.02, 0.0209, 0.4096], ["Si", 0.23, 0.2192, 0.4137], ["Si", 0.9898, 0.4797, 0.414], ["Si", 0.2817, 0.7732, 0.4164], ["Si", 0.476, 0.992, 0.4137], ["Si", 0.7745, 0.2788, 0.4146], ["Si", 0.5324, 0.516, 0.4108], ["Si", 0.7449, 0.7258, 0.4116], ["Si", 0.1305, 0.3717, 0.3733], ["Si", 0.3713, 0.1227, 0.3693], ["Si", 0.1324, 0.8728, 0.3729], ["Si", 0.3824, 0.6276, 0.3736], ["Si", 0.6351, 0.3764, 0.3693], ["Si", 0.8765, 0.1327, 0.3717], ["Si", 0.6296, 0.88, 0.3755], ["Si", 0.8838, 0.6198, 0.3703], ["Si", 0.0029, 0.2537, 0.3298], ["Si", 0.2487, 0.9977, 0.3287], ["Si", 0.0041, 0.752, 0.3306], ["Si", 0.2534, 0.502, 0.3321], ["Si", 0.5014, 0.2512, 0.3303], ["Si", 0.7513, 0.0026, 0.3315], ["Si", 0.5045, 0.7541, 0.3313], ["Si", 0.7544, 0.5026, 0.3282], ["Si", 0.125, 0.125, 0.2883], ["Si", 0.375, 0.375, 0.2883], ["Si", 0.125, 0.625, 0.2883], ["Si", 0.375, 0.875, 0.2883], ["Si", 0.625, 0.125, 0.2883], ["Si", 0.875, 0.375, 0.2883], ["Si", 0.625, 0.625, 0.2883], ["Si", 0.875, 0.875, 0.2883], ["Si", 0.0, 0.0, 0.2471], ["Si", 0.25, 0.25, 0.2471], ["Si", 0.0, 0.5, 0.2471], ["Si", 0.25, 0.75, 0.2471], ["Si", 0.5, 0.0, 0.2471], ["Si", 0.75, 0.25, 0.2471], ["Si", 0.5, 0.5, 0.2471], ["Si", 0.75, 0.75, 0.2471], ["Si", 0.125, 0.375, 0.2059], ["Si", 0.375, 0.125, 0.2059], ["Si", 0.125, 0.875, 0.2059], ["Si", 0.375, 0.625, 0.2059], ["Si", 0.625, 0.375, 0.2059], ["Si", 0.875, 0.125, 0.2059], ["Si", 0.625, 0.875, 0.2059], ["Si", 0.875, 0.625, 0.2059], ["Si", 0.0, 0.25, 0.1647], ["Si", 0.25, 0.0, 0.1647], ["Si", 0.0, 0.75, 0.1647], ["Si", 0.25, 0.5, 0.1647], ["Si", 0.5, 0.25, 0.1647], ["Si", 0.75, 0.0, 0.1647], ["Si", 0.5, 0.75, 0.1647], ["Si", 0.75, 0.5, 0.1647], ["Si", 0.125, 0.125, 0.1236], ["Si", 0.375, 0.375, 0.1236], ["Si", 0.125, 0.625, 0.1236], ["Si", 0.375, 0.875, 0.1236], ["Si", 0.625, 0.125, 0.1236], ["Si", 0.875, 0.375, 0.1236], ["Si", 0.625, 0.625, 0.1236], ["Si", 0.875, 0.875, 0.1236], ["Si", 0.9949, 0.0025, 0.0827], ["Si", 0.2513, 0.25, 0.0806], ["Si", 0.9974, 0.4981, 0.0835], ["Si", 0.251, 0.7522, 0.0826], ["Si", 0.4993, 0.9992, 0.0791], ["Si", 0.749, 0.252, 0.0831], ["Si", 0.495, 0.5018, 0.0826], ["Si", 0.7489, 0.7527, 0.0801], ["Si", 0.1187, 0.3763, 0.0414], ["Si", 0.3707, 0.1227, 0.0365], ["Si", 0.1208, 0.8754, 0.0435], ["Si", 0.3723, 0.627, 0.0401], ["Si", 0.6166, 0.3709, 0.0435], ["Si", 0.871, 0.1293, 0.0412], ["Si", 0.6301, 0.8809, 0.035], ["Si", 0.8708, 0.6143, 0.0416], ["Si", 0.0098, 0.2369, 0.9995], ["Si", 0.2116, 0.0193, 0.9992], ["Si", 0.0122, 0.7306, 0.0054], ["Si", 0.2205, 0.5223, 0.0018], ["Si", 0.5167, 0.2363, 0.998], ["Si", 0.7356, 0.0374, 0.9939], ["Si", 0.5173, 0.7297, 0.9986], ["Si", 0.722, 0.5061, 0.0016], ["Zn", 0.7806, 0.4497, 0.552], ["O", 0.7994, 0.2183, 0.6605], ["Zn", 0.3226, 0.5554, 0.622], ["Zn", 0.4023, 0.396, 0.6915], ["O", 0.2624, 0.659, 0.8877], ["Ta", 0.8759, 0.6751, 0.8727], ["O", 0.116, 0.1332, 0.9917], ["O", 0.0007, 0.9459, 0.6626], ["Ta", 0.1564, 0.9529, 0.7834], ["Zn", 0.8459, 0.3452, 0.6242], ["O", 0.8026, 0.7484, 0.4577], ["Zn", 0.8735, 0.1641, 0.9122], ["O", 0.309, 0.8727, 0.7975], ["Zn", 0.906, 0.5411, 0.7379], ["Zn", 0.6349, 0.9374, 0.5521], ["O", 0.9587, 0.7026, 0.7302], ["O", 0.1222, 0.1197, 0.4272], ["O", 0.2459, 0.4435, 0.6604], ["Ta", 0.2013, 0.0355, 0.8996], ["O", 0.437, 0.2349, 0.6698], ["O", 0.2574, 0.7293, 0.5476], ["O", 0.1963, 0.1164, 0.7674], ["O", 0.0205, 0.7608, 0.4996], ["O", 0.7051, 0.2344, 0.4554], ["O", 0.5021, 0.6658, 0.5065], ["Zn", 0.8187, 0.3095, 0.72], ["Zn", 0.9108, 0.5839, 0.6232], ["O", 0.3371, 0.9346, 0.8845], ["O", 0.7206, 0.9234, 0.5007], ["Zn", 0.8345, 0.0394, 0.7568], ["O", 0.23, 0.9641, 0.9538], ["O", 0.3009, 0.2594, 0.4545], ["O", 0.2664, 0.7193, 0.6416], ["O", 0.5163, 0.8204, 0.6901], ["Zn", 0.2684, 0.3151, 0.5095], ["O", 0.2466, 0.4712, 0.9561], ["O", 0.6994, 0.2631, 0.8078], ["O", 0.5132, 0.0784, 0.4523], ["Ta", 0.6523, 0.1026, 0.8355], ["O", 0.4951, 0.7007, 0.8562], ["Ta", 0.5863, 0.9249, 0.7314], ["Zn", 0.1748, 0.9067, 0.6714], ["O", 0.3161, 0.9653, 0.6424], ["O", 0.3972, 0.3459, 0.75], ["O", 0.9466, 0.9571, 0.447], ["O", 0.4833, 0.306, 0.9561], ["O", 0.7624, 0.9029, 0.72], ["Zn", 0.9313, 0.9131, 0.932], ["Zn", 0.4154, 0.9629, 0.8324], ["Zn", 0.5807, 0.4981, 0.6194], ["O", 0.8831, 0.5244, 0.84], ["Zn", 0.2741, 0.4748, 0.7599], ["O", 0.9187, 0.4423, 0.689], ["Zn", 0.9454, 0.1125, 0.6733], ["O", 0.5543, 0.4728, 0.8098], ["Zn", 0.6598, 0.6707, 0.4883], ["O", 0.4809, 0.7488, 0.9512], ["Zn", 0.5776, 0.3484, 0.7687], ["Zn", 0.9586, 0.9808, 0.8486], ["Zn", 0.3901, 0.7237, 0.7747], ["O", 0.0875, 0.2219, 0.6649], ["Zn", 0.1468, 0.5931, 0.9237], ["O", 0.9844, 0.2778, 0.8143], ["O", 0.6041, 0.2983, 0.6135], ["O", 0.4512, 0.1336, 0.8151], ["O", 0.9551, 0.2807, 0.9562], ["Zn", 0.2426, 0.8295, 0.5969], ["O", 0.9469, 0.0342, 0.5243], ["O", 0.2743, 0.1867, 0.9026], ["O", 0.969, 0.8219, 0.8793], ["O", 0.4457, 0.0353, 0.7322], ["O", 0.6233, 0.6195, 0.9907], ["Zn", 0.3386, 0.3537, 0.9262], ["O", 0.9384, 0.7921, 0.9699], ["Zn", 0.9195, 0.779, 0.7835], ["Zn", 0.6692, 0.0842, 0.4823], ["Ta", 0.6138, 0.2108, 0.6642], ["O", 0.8157, 0.3217, 0.8849], ["O", 0.1023, 0.9379, 0.5832], ["O", 0.3805, 0.8828, 0.4276], ["O", 0.2693, 0.4976, 0.507], ["O", 0.0243, 0.0537, 0.9089], ["O", 0.8814, 0.3798, 0.4268], ["O", 0.0977, 0.7567, 0.7971], ["Zn", 0.827, 0.1401, 0.5566], ["Zn", 0.6044, 0.6247, 0.9278], ["O", 0.6537, 0.1164, 0.5433], ["O", 0.5824, 0.1976, 0.8795], ["O", 0.4836, 0.534, 0.6675], ["O", 0.2986, 0.6408, 0.731], ["Zn", 0.9208, 0.5888, 0.4934], ["O", 0.7442, 0.4467, 0.957], ["Zn", 0.8919, 0.8232, 0.6907], ["Zn", 0.4894, 0.2623, 0.4616], ["Zn", 0.3917, 0.7769, 0.9017], ["O", 0.4953, 0.4408, 0.451], ["Zn", 0.4543, 0.4969, 0.5094], ["O", 0.1611, 0.8889, 0.729], ["O", 0.6235, 0.1357, 0.9868], ["O", 0.6378, 0.2923, 0.7154], ["Zn", 0.3994, 0.6851, 0.6833], ["O", 0.0453, 0.5489, 0.5384], ["O", 0.4549, 0.3136, 0.5199], ["Zn", 0.1985, 0.6937, 0.8368], ["O", 0.044, 0.5416, 0.4547], ["O", 0.5987, 0.0405, 0.6669], ["Zn", 0.6283, 0.7852, 0.827], ["O", 0.9794, 0.5738, 0.9103], ["O", 0.1255, 0.3962, 0.7344], ["O", 0.862, 0.8201, 0.5561], ["O", 0.6345, 0.6245, 0.4245], ["O", 0.7991, 0.747, 0.8229], ["Ta", 0.8438, 0.3614, 0.8243], ["O", 0.1454, 0.007, 0.8425], ["O", 0.4485, 0.5446, 0.5821], ["O", 0.5232, 0.8547, 0.5842], ["O", 0.8103, 0.0759, 0.8566], ["O", 0.1539, 0.2498, 0.5473], ["O", 0.2348, 0.7166, 0.4586], ["Zn", 0.6327, 0.3388, 0.9133], ["O", 0.021, 0.4435, 0.6204], ["Zn", 0.3724, 0.172, 0.7638], ["O", 0.7626, 0.5408, 0.5071], ["O", 0.925, 0.1688, 0.7318], ["O", 0.5491, 0.4902, 0.8973], ["O", 0.5861, 0.9448, 0.8487], ["Ta", 0.4509, 0.5285, 0.8484], ["O", 0.7434, 0.6966, 0.9042], ["Zn", 0.4101, 0.2303, 0.8607], ["O", 0.8449, 0.0308, 0.6048], ["Ta", 0.1726, 0.6398, 0.5076], ["Zn", 0.097, 0.091, 0.5507], ["Ta", 0.089, 0.3853, 0.6746], ["O", 0.3486, 0.3937, 0.8677], ["O", 0.9055, 0.75, 0.6359], ["O", 0.1223, 0.6348, 0.9876], ["Ta", 0.939, 0.8924, 0.6009], ["O", 0.5498, 0.8047, 0.771], ["O", 0.8774, 0.3065, 0.5657], ["Zn", 0.4942, 0.9024, 0.6379], ["Zn", 0.139, 0.7092, 0.7379], ["Ta", 0.8967, 0.8836, 0.4971], ["O", 0.319, 0.5797, 0.8079], ["Zn", 0.0641, 0.242, 0.7623], ["Zn", 0.8986, 0.4267, 0.9273], ["O", 0.7576, 0.502, 0.6084], ["O", 0.6665, 0.0361, 0.7769], ["Zn", 0.3701, 0.0797, 0.6804], ["O", 0.8018, 0.0275, 0.9498], ["Zn", 0.552, 0.2511, 0.5607], ["Zn", 0.4522, 0.7108, 0.5589], ["O", 0.9694, 0.958, 0.7872], ["O", 0.8215, 0.4256, 0.7681], ["Zn", 0.0493, 0.3853, 0.5622]]}, "structure_after_r2scan": {"lattice_angstrom": [[10.88, 0.0, 0.0], [0.0, 10.88, 0.0], [0.0, 0.0, 33.021]], "sites_fractional": [["Si", 0.0184, 0.0188, 0.4099], ["Si", 0.2304, 0.2146, 0.4123], ["Si", 0.9856, 0.4727, 0.4121], ["Si", 0.2797, 0.7675, 0.4146], ["Si", 0.4729, 0.9856, 0.4127], ["Si", 0.7713, 0.2726, 0.4136], ["Si", 0.5309, 0.5126, 0.4093], ["Si", 0.7399, 0.7238, 0.4097], ["Si", 0.13, 0.3679, 0.3729], ["Si", 0.371, 0.1184, 0.3686], ["Si", 0.1289, 0.8693, 0.3735], ["Si", 0.3805, 0.6238, 0.3728], ["Si", 0.6337, 0.3726, 0.3688], ["Si", 0.8754, 0.1284, 0.3716], ["Si", 0.6274, 0.8779, 0.3745], ["Si", 0.8816, 0.6172, 0.3701], ["Si", 0.0013, 0.2511, 0.3296], ["Si", 0.2457, 0.9946, 0.3286], ["Si", 0.0022, 0.75, 0.3303], ["Si", 0.2513, 0.4998, 0.3313], ["Si", 0.4997, 0.249, 0.3298], ["Si", 0.7501, 0.0009, 0.3309], ["Si", 0.5026, 0.7517, 0.3307], ["Si", 0.7524, 0.5004, 0.3278], ["Si", 0.125, 0.125, 0.2883], ["Si", 0.375, 0.375, 0.2883], ["Si", 0.125, 0.625, 0.2883], ["Si", 0.375, 0.875, 0.2883], ["Si", 0.625, 0.125, 0.2883], ["Si", 0.875, 0.375, 0.2883], ["Si", 0.625, 0.625, 0.2883], ["Si", 0.875, 0.875, 0.2883], ["Si", 0.0, 0.0, 0.2471], ["Si", 0.25, 0.25, 0.2471], ["Si", 0.0, 0.5, 0.2471], ["Si", 0.25, 0.75, 0.2471], ["Si", 0.5, 0.0, 0.2471], ["Si", 0.75, 0.25, 0.2471], ["Si", 0.5, 0.5, 0.2471], ["Si", 0.75, 0.75, 0.2471], ["Si", 0.125, 0.375, 0.2059], ["Si", 0.375, 0.125, 0.2059], ["Si", 0.125, 0.875, 0.2059], ["Si", 0.375, 0.625, 0.2059], ["Si", 0.625, 0.375, 0.2059], ["Si", 0.875, 0.125, 0.2059], ["Si", 0.625, 0.875, 0.2059], ["Si", 0.875, 0.625, 0.2059], ["Si", 0.0, 0.25, 0.1647], ["Si", 0.25, 0.0, 0.1647], ["Si", 0.0, 0.75, 0.1647], ["Si", 0.25, 0.5, 0.1647], ["Si", 0.5, 0.25, 0.1647], ["Si", 0.75, 0.0, 0.1647], ["Si", 0.5, 0.75, 0.1647], ["Si", 0.75, 0.5, 0.1647], ["Si", 0.125, 0.125, 0.1236], ["Si", 0.375, 0.375, 0.1236], ["Si", 0.125, 0.625, 0.1236], ["Si", 0.375, 0.875, 0.1236], ["Si", 0.625, 0.125, 0.1236], ["Si", 0.875, 0.375, 0.1236], ["Si", 0.625, 0.625, 0.1236], ["Si", 0.875, 0.875, 0.1236], ["Si", 0.995, 0.003, 0.0827], ["Si", 0.2514, 0.2504, 0.0808], ["Si", 0.9968, 0.4995, 0.0835], ["Si", 0.2501, 0.7532, 0.0825], ["Si", 0.4998, 0.0004, 0.0792], ["Si", 0.7489, 0.2524, 0.0833], ["Si", 0.495, 0.5024, 0.0828], ["Si", 0.7483, 0.7536, 0.0803], ["Si", 0.1201, 0.378, 0.0417], ["Si", 0.3723, 0.1253, 0.0363], ["Si", 0.1209, 0.8776, 0.0429], ["Si", 0.373, 0.6284, 0.0401], ["Si", 0.6177, 0.3728, 0.0437], ["Si", 0.8722, 0.1315, 0.0412], ["Si", 0.6311, 0.8834, 0.0348], ["Si", 0.8711, 0.6172, 0.0414], ["Si", 0.0118, 0.2395, 0.0002], ["Si", 0.2131, 0.0231, 0.9996], ["Si", 0.012, 0.7333, 0.005], ["Si", 0.2214, 0.5243, 0.0023], ["Si", 0.5193, 0.2394, 0.9981], ["Si", 0.7367, 0.0415, 0.9942], ["Si", 0.5183, 0.7318, 0.9993], ["Si", 0.7225, 0.5083, 0.0021], ["Zn", 0.7898, 0.4576, 0.5519], ["O", 0.8072, 0.2297, 0.6613], ["Zn", 0.3442, 0.55, 0.6212], ["Zn", 0.4064, 0.398, 0.6927], ["O", 0.2593, 0.6742, 0.889], ["Ta", 0.879, 0.6849, 0.8732], ["O", 0.1166, 0.1353, 0.9902], ["O", 0.9805, 0.9617, 0.6604], ["Ta", 0.1592, 0.9677, 0.7839], ["Zn", 0.8538, 0.3334, 0.619], ["O", 0.795, 0.7523, 0.456], ["Zn", 0.8756, 0.1705, 0.9141], ["O", 0.3116, 0.8861, 0.796], ["Zn", 0.9209, 0.5527, 0.7413], ["Zn", 0.6444, 0.9468, 0.5613], ["O", 0.9656, 0.7142, 0.7303], ["O", 0.1211, 0.1178, 0.4267], ["O", 0.2513, 0.4491, 0.6594], ["Ta", 0.2062, 0.0442, 0.9003], ["O", 0.4433, 0.2364, 0.6721], ["O", 0.2491, 0.7143, 0.5453], ["O", 0.1999, 0.1312, 0.7677], ["O", 0.0162, 0.7494, 0.4958], ["O", 0.7002, 0.2227, 0.4538], ["O", 0.4948, 0.6622, 0.504], ["Zn", 0.8242, 0.3271, 0.7206], ["Zn", 0.9052, 0.5708, 0.6359], ["O", 0.3393, 0.9429, 0.8834], ["O", 0.7213, 0.9161, 0.5062], ["Zn", 0.8358, 0.0499, 0.7594], ["O", 0.2344, 0.9699, 0.9535], ["O", 0.3037, 0.2528, 0.453], ["O", 0.3134, 0.7253, 0.6346], ["O", 0.514, 0.8318, 0.6896], ["Zn", 0.2702, 0.3013, 0.5082], ["O", 0.2463, 0.477, 0.9558], ["O", 0.7038, 0.2754, 0.808], ["O", 0.5096, 0.0687, 0.4521], ["Ta", 0.6553, 0.1133, 0.8362], ["O", 0.4951, 0.7122, 0.8566], ["Ta", 0.5905, 0.9354, 0.731], ["Zn", 0.1531, 0.9592, 0.6708], ["O", 0.3034, 0.9838, 0.6453], ["O", 0.4006, 0.3574, 0.7508], ["O", 0.9452, 0.9614, 0.4492], ["O", 0.486, 0.3116, 0.9561], ["O", 0.7686, 0.9053, 0.7244], ["Zn", 0.938, 0.9201, 0.9332], ["Zn", 0.4196, 0.9728, 0.8319], ["Zn", 0.5901, 0.4908, 0.6179], ["O", 0.8835, 0.5359, 0.8389], ["Zn", 0.2775, 0.4871, 0.7615], ["O", 0.9316, 0.467, 0.6885], ["Zn", 0.9429, 0.1233, 0.6784], ["O", 0.5582, 0.4901, 0.8083], ["Zn", 0.654, 0.6694, 0.4871], ["O", 0.4829, 0.7542, 0.9516], ["Zn", 0.5845, 0.3618, 0.7695], ["Zn", 0.9635, 0.9906, 0.8499], ["Zn", 0.3929, 0.7337, 0.7761], ["O", 0.0967, 0.2223, 0.6701], ["Zn", 0.1464, 0.6061, 0.9255], ["O", 0.9919, 0.2914, 0.8157], ["O", 0.6067, 0.2928, 0.6137], ["O", 0.4549, 0.1464, 0.8166], ["O", 0.9578, 0.2851, 0.9565], ["Zn", 0.219, 0.8045, 0.594], ["O", 0.9456, 0.018, 0.529], ["O", 0.2787, 0.1958, 0.9028], ["O", 0.976, 0.8286, 0.8781], ["O", 0.447, 0.0427, 0.7359], ["O", 0.6238, 0.6212, 0.99], ["Zn", 0.339, 0.3602, 0.9275], ["O", 0.9463, 0.7872, 0.9662], ["Zn", 0.9231, 0.7921, 0.7836], ["Zn", 0.662, 0.0702, 0.4822], ["Ta", 0.6197, 0.2187, 0.6671], ["O", 0.8234, 0.3297, 0.8848], ["O", 0.0935, 0.9263, 0.5862], ["O", 0.3772, 0.877, 0.4269], ["O", 0.2651, 0.4846, 0.5055], ["O", 0.0274, 0.0588, 0.9083], ["O", 0.8777, 0.3741, 0.4266], ["O", 0.1036, 0.77, 0.7964], ["Zn", 0.8226, 0.1356, 0.5521], ["Zn", 0.61, 0.6351, 0.9282], ["O", 0.6489, 0.1198, 0.5414], ["O", 0.5884, 0.2083, 0.8804], ["O", 0.4911, 0.5313, 0.6665], ["O", 0.3013, 0.6519, 0.7308], ["Zn", 0.916, 0.5807, 0.4904], ["O", 0.747, 0.4496, 0.9571], ["Zn", 0.8897, 0.8301, 0.6909], ["Zn", 0.4937, 0.257, 0.4599], ["Zn", 0.3916, 0.787, 0.9036], ["O", 0.4952, 0.4369, 0.4497], ["Zn", 0.4509, 0.4919, 0.5074], ["O", 0.154, 0.9108, 0.7276], ["O", 0.626, 0.1403, 0.985], ["O", 0.6437, 0.3157, 0.7149], ["Zn", 0.4174, 0.6808, 0.687], ["O", 0.0392, 0.5352, 0.5355], ["O", 0.4543, 0.3091, 0.5187], ["Zn", 0.1997, 0.7067, 0.8378], ["O", 0.0421, 0.534, 0.4529], ["O", 0.6175, 0.0534, 0.6781], ["Zn", 0.6318, 0.7939, 0.8268], ["O", 0.9811, 0.5787, 0.909], ["O", 0.1286, 0.4082, 0.735], ["O", 0.8719, 0.7925, 0.5547], ["O", 0.6314, 0.6225, 0.4235], ["O", 0.8026, 0.7572, 0.8227], ["Ta", 0.849, 0.3708, 0.826], ["O", 0.1508, 0.0195, 0.8422], ["O", 0.4632, 0.5384, 0.5795], ["O", 0.5167, 0.8539, 0.5839], ["O", 0.8139, 0.0861, 0.8563], ["O", 0.1566, 0.2372, 0.5472], ["O", 0.2345, 0.7051, 0.4566], ["Zn", 0.6359, 0.3474, 0.9163], ["O", 0.0237, 0.4287, 0.6205], ["Zn", 0.3765, 0.184, 0.7656], ["O", 0.7579, 0.5397, 0.5059], ["O", 0.924, 0.1829, 0.7346], ["O", 0.5624, 0.5007, 0.8955], ["O", 0.5902, 0.9548, 0.848], ["Ta", 0.458, 0.5392, 0.849], ["O", 0.7457, 0.7106, 0.9038], ["Zn", 0.4158, 0.2414, 0.8629], ["O", 0.7998, 0.9974, 0.5984], ["Ta", 0.1676, 0.6254, 0.5041], ["Zn", 0.0972, 0.0797, 0.5513], ["Ta", 0.0973, 0.3887, 0.6748], ["O", 0.3554, 0.4063, 0.8687], ["O", 0.9048, 0.7459, 0.6373], ["O", 0.1228, 0.6365, 0.9881], ["Ta", 0.9233, 0.8801, 0.5988], ["O", 0.5522, 0.8114, 0.7706], ["O", 0.8781, 0.3006, 0.5618], ["Zn", 0.4431, 0.87, 0.6352], ["Zn", 0.1457, 0.7309, 0.7371], ["Ta", 0.8933, 0.8731, 0.496], ["O", 0.3209, 0.5918, 0.8087], ["Zn", 0.0677, 0.2553, 0.764], ["Zn", 0.9047, 0.4335, 0.9287], ["O", 0.7659, 0.4952, 0.609], ["O", 0.6663, 0.0492, 0.7769], ["Zn", 0.3795, 0.0786, 0.684], ["O", 0.8051, 0.0308, 0.9499], ["Zn", 0.5499, 0.253, 0.5606], ["Zn", 0.4556, 0.7104, 0.5567], ["O", 0.9724, 0.9706, 0.7884], ["O", 0.8304, 0.4358, 0.768], ["Zn", 0.0539, 0.3761, 0.5604]]}, "definitions": "The barrier for holes is the channel's valence edge less the insulator's, and that for electrons is the insulator's conduction edge less the channel's. By our own rule, the glass's valence edge passes over one filled level for every 20 anions, which in oxides usually puts it 0.2 to 0.7 eV under the highest, and with nitrogen can put it further. Its conduction edge passes over up to as many empty levels that are spread over fewer than ten atoms.", "run_times": ["r²SCAN and HSE06 on the channel's crystal in our DFT code (8 atoms): 26 s on 16 vCPUs (Intel Xeon).", "melt, quench and vibrations of the glass with PET-MAD, 6 runs (115 atoms): 2,824 to 3,117 s each on 4 vCPUs (AMD EPYC).", "r²SCAN relaxation of the glass in our DFT code, 6 runs (115 atoms): 147 to 1,244 s each on 16 vCPUs (AMD EPYC, Intel Xeon).", "levels of the glass in our DFT code, once with HSE06 and twice with dielectric-dependent PBE0, 6 runs (115 atoms): 307 to 850 s each on 16 vCPUs (AMD EPYC, Intel Xeon).", "melt and quench of the insulator on the channel with PET-MAD, 10 runs (242 atoms): 612 to 1,762 s each on 16 vCPUs (AMD EPYC, Intel Xeon).", "r²SCAN relaxation of the stack in our DFT code, 10 runs (242 atoms): 184 to 852 s each on 16 vCPUs (AMD EPYC, Intel Xeon)."]}